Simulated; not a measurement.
{"film": "amorphous Ga–Zn oxide (Ga:Zn = 1:1)", "defect": "one H in an oxygen vacancy", "method": "Plane-wave PAW DFT in VASP 6.6.1, with the potentials In_d, Ga_d_GW, Zn, O and H, at 450 eV, in a periodic amorphous cell of about 72 metal atoms, made self-consistent at the one k-point (¼, ¼, ¼). Each run begins with a rough one in PBEsol, which in a charged cell gives a BRMIX warning, as it starts from neutral atoms. Every run is a single point at a structure that r²SCAN relaxed in our DFT code, in a cell that a learned potential had quenched. A defect's structure is a minimum from a search about one site. It needn't be the lowest there, nor its charge the stable one. The cell has one defect for about 100 O, and a uniform background cancels any charge. Its O are matched to the perfect film's by the least movement, which also names any vacant site, and a distance from the defect is from the nearest of that site and its H. r²SCAN and LAK are meta-GGAs, and HSE06 is a screened hybrid. A quadrupole coupling, as NMR sees it, is C_Q = eQV_zz/h, where V_zz is the largest principal value in size of the electric field gradient at the nucleus, with the atoms at rest and no spin. η is that tensor's asymmetry, from 0 to 1, and near 1 the sign of C_Q means little. Q is 2.85783 for ²H, −25.58 for ¹⁷O, 772 for ¹¹⁵In, 107 for ⁷¹Ga and 122 for ⁶⁷Zn, in mb (Pyykkö, Mol. Phys. 116, 1328, 2018), the last good to 8%. The cores are frozen, so their polarisation is left out. The atoms described are any H, any hydroxyl's O, the nearest metal to any H on metal and, where electrons are trapped, the nearby metal or pair of metals whose spheres gain most s electrons in r²SCAN. Beside an H, those must also match the metals that hold the electrons in our DFT code. If that leaves no O or no metal, the most changed one is added, which is that within 4 Å whose 1s level the defect moves most, up or down. In, Ga and Zn count as bonded to O within 2.65, 2.35 and 2.5 Å, and to H within 2.45, 2.2 and 2.25, and H to O within 1.3. Sites with no such form, which can be most of them, give no value. Two sites that lead to one form count once, and a quantity is over those that have it in all its methods.", "film's_making": "The film is modelled by 8 cubic, periodic and stoichiometric cells of 162 atoms, with no surface and no hydrogen of their own. A learned potential cooled each from a melt, at 10 K/ps from 1,900 to 700 K, at no pressure. r²SCAN relaxed the cells to zero pressure, though a cube keeps a shear stress of about 1 GPa, and aged them: it put a vacancy (neutral, and +2) or a proton at each O, or a hydride beside each metal atom, relaxed, undid that and relaxed again, and kept any form that was over 0.04 eV lower with no O–O or metal–metal bond. A wider search can still find lower ones. A sputtered or ALD film isn't made so, and its structure may differ.", "known_errors": "Against PySCF's r²SCAN with all electrons in 11 small molecules, the gradients at In, Ga and Zn were on average 10 to 12% too small with the usual potentials, and 2 to 4% with semicore ones, which free the next s and p shells. With either they were about 4% too small at O, and 3% too large at H. In four cells of amorphous InGaZnO₄, semicore potentials raised In's by 10%, Ga's by 9% and Zn's by 4%. No value here is corrected for that. In five defects' cells with the usual potentials, a cutoff of 600 eV or four k-points moved an element's in r²SCAN by under 1% on average. No larger cell was tried, and no second code has repeated a film.", "lab_check": "Against seven measured couplings of Zn, Ga and O in crystalline oxides and hydroxides, r²SCAN's median miss was 20%, which misses our bar of 15%, LAK's 20% and HSE06's 18%. r²SCAN's were 20 to 26% too small at three Ga, 43% at the one Zn, and up to 17% too large at three O. With semicore potentials, which we tried afterwards, its median miss was 18%. We found none at In or H, or in a film.", "summary_of": "Quadrupole couplings", "density_g/cm³": 5.17, "cells": 8, "the size of ²H's C_Q at an H on metal at charge +1, in MHz": {"values": 24, "how_many_of_those_are_of_a_form_that": {"leaves a lasting rearrangement of the film": 3}, "mean": {"r²SCAN": 0.071, "LAK": 0.073, "HSE06": 0.073}, "standard_deviation": {"r²SCAN": 0.014, "LAK": 0.015, "HSE06": 0.014}, "least": {"r²SCAN": 0.047, "LAK": 0.048, "HSE06": 0.049}, "most": {"r²SCAN": 0.106, "LAK": 0.109, "HSE06": 0.109}, "mean_by_the_atom's_neighbours,_or_for_a_hydroxyl's_H_by_its_O's": {"GaZn (11 values)": {"r²SCAN": 0.073, "LAK": 0.075, "HSE06": 0.075}, "Zn2 (6 values)": {"r²SCAN": 0.074, "LAK": 0.076, "HSE06": 0.076}}}, "the size of ²H's C_Q at an H on metal at charge −1 (with two electrons trapped on metals), in MHz": {"values": 27, "how_many_of_those_are_of_a_form_that": {"is of a sort that in HSE06 is almost never as stable as charge +1, except in Ga-rich films with no In": 27, "lies over another that a wider search found at its site": 8, "is shallow in r²SCAN, and may ionise in a larger cell": 3, "leaves a lasting rearrangement of the film": 3, "relaxes to another structure in HSE06": 1}, "mean": {"r²SCAN": 0.07, "LAK": 0.073, "HSE06": 0.072}, "standard_deviation": {"r²SCAN": 0.012, "LAK": 0.012, "HSE06": 0.012}, "least": {"r²SCAN": 0.044, "LAK": 0.046, "HSE06": 0.044}, "most": {"r²SCAN": 0.09, "LAK": 0.093, "HSE06": 0.092}, "mean_by_the_atom's_neighbours,_or_for_a_hydroxyl's_H_by_its_O's": {"Ga (3 values)": {"r²SCAN": 0.078, "LAK": 0.081, "HSE06": 0.078}, "Ga2 (4 values)": {"r²SCAN": 0.081, "LAK": 0.084, "HSE06": 0.082}, "GaZn (11 values)": {"r²SCAN": 0.067, "LAK": 0.069, "HSE06": 0.068}, "Zn2 (8 values)": {"r²SCAN": 0.07, "LAK": 0.072, "HSE06": 0.072}}}, "the size of ¹⁷O's C_Q at the most changed O within 4 Å at charge +1, in MHz": {"values": 24, "how_many_of_those_are_of_a_form_that": {"leaves a lasting rearrangement of the film": 3}, "mean": {"r²SCAN": 4.47, "LAK": 4.2, "HSE06": 4.63}, "standard_deviation": {"r²SCAN": 1.48, "LAK": 1.36, "HSE06": 1.52}, "least": {"r²SCAN": 1.76, "LAK": 1.64, "HSE06": 1.9}, "most": {"r²SCAN": 6.19, "LAK": 5.85, "HSE06": 6.38}, "mean_by_the_atom's_neighbours,_or_for_a_hydroxyl's_H_by_its_O's": {"Ga2Zn (9 values)": {"r²SCAN": 5.5, "LAK": 5.15, "HSE06": 5.69}, "Ga2Zn2 (6 values)": {"r²SCAN": 2.25, "LAK": 2.15, "HSE06": 2.34}, "Ga3 (4 values)": {"r²SCAN": 5.1, "LAK": 4.78, "HSE06": 5.27}, "GaZn2 (4 values)": {"r²SCAN": 5.03, "LAK": 4.67, "HSE06": 5.22}}}, "the size of ¹⁷O's C_Q at the most changed O within 4 Å at charge −1 (with two electrons trapped on metals), in MHz": {"values": 27, "how_many_of_those_are_of_a_form_that": {"is of a sort that in HSE06 is almost never as stable as charge +1, except in Ga-rich films with no In": 27, "lies over another that a wider search found at its site": 8, "is shallow in r²SCAN, and may ionise in a larger cell": 3, "leaves a lasting rearrangement of the film": 3, "relaxes to another structure in HSE06": 1}, "mean": {"r²SCAN": 4.54, "LAK": 4.27, "HSE06": 4.7}, "standard_deviation": {"r²SCAN": 1.3, "LAK": 1.24, "HSE06": 1.33}, "least": {"r²SCAN": 1.74, "LAK": 1.63, "HSE06": 1.81}, "most": {"r²SCAN": 6.35, "LAK": 6.13, "HSE06": 6.5}, "mean_by_the_atom's_neighbours,_or_for_a_hydroxyl's_H_by_its_O's": {"Ga2Zn (11 values)": {"r²SCAN": 5.23, "LAK": 4.94, "HSE06": 5.41}, "Ga2Zn2 (3 values)": {"r²SCAN": 2.83, "LAK": 2.67, "HSE06": 2.97}, "Ga3 (3 values)": {"r²SCAN": 4.98, "LAK": 4.67, "HSE06": 5.15}, "GaZn2 (7 values)": {"r²SCAN": 4.69, "LAK": 4.42, "HSE06": 4.87}}}, "the size of ⁶⁷Zn's C_Q at a metal with a share of the trapped electrons at charge −1 (with two electrons trapped on metals), in MHz": {"values": 23, "how_many_of_those_are_of_a_form_that": {"is of a sort that in HSE06 is almost never as stable as charge +1, except in Ga-rich films with no In": 23, "lies over another that a wider search found at its site": 9, "is shallow in r²SCAN, and may ionise in a larger cell": 6, "leaves a lasting rearrangement of the film": 2, "relaxes to another structure in HSE06": 2}, "mean": {"r²SCAN": 28.1, "LAK": 28.7, "HSE06": 29.3}, "standard_deviation": {"r²SCAN": 10.6, "LAK": 10.6, "HSE06": 10.8}, "least": {"r²SCAN": 14.1, "LAK": 14.4, "HSE06": 15.0}, "most": {"r²SCAN": 54.0, "LAK": 54.0, "HSE06": 56.6}, "mean_by_the_atom's_neighbours,_or_for_a_hydroxyl's_H_by_its_O's": {"2 O (4 values)": {"r²SCAN": 44.5, "LAK": 45.0, "HSE06": 46.0}, "3 O (18 values)": {"r²SCAN": 23.8, "LAK": 24.5, "HSE06": 25.0}}}, "the size of ⁶⁷Zn's C_Q at the nearest metal to an H on metal at charge +1, in MHz": {"values": 10, "how_many_of_those_are_of_a_form_that": {"leaves a lasting rearrangement of the film": 3}, "mean": {"r²SCAN": 21.8, "LAK": 22.2, "HSE06": 22.6}, "standard_deviation": {"r²SCAN": 11.3, "LAK": 11.4, "HSE06": 11.4}, "least": {"r²SCAN": 8.1, "LAK": 8.2, "HSE06": 8.5}, "most": {"r²SCAN": 50.3, "LAK": 51.1, "HSE06": 51.4}}, "the size of ⁶⁷Zn's C_Q at the nearest metal to an H on metal at charge −1 (with two electrons trapped on metals), in MHz": {"values": 11, "how_many_of_those_are_of_a_form_that": {"is of a sort that in HSE06 is almost never as stable as charge +1, except in Ga-rich films with no In": 11, "lies over another that a wider search found at its site": 4, "leaves a lasting rearrangement of the film": 1, "is shallow in r²SCAN, and may ionise in a larger cell": 1, "relaxes to another structure in HSE06": 1}, "mean": {"r²SCAN": 26.5, "LAK": 27.0, "HSE06": 27.3}, "standard_deviation": {"r²SCAN": 7.1, "LAK": 7.2, "HSE06": 7.0}, "least": {"r²SCAN": 16.4, "LAK": 16.7, "HSE06": 16.9}, "most": {"r²SCAN": 41.3, "LAK": 42.0, "HSE06": 41.5}}, "the size of ⁷¹Ga's C_Q at a metal with a share of the trapped electrons at charge −1 (with two electrons trapped on metals), in MHz": {"values": 28, "how_many_of_those_are_of_a_form_that": {"is of a sort that in HSE06 is almost never as stable as charge +1, except in Ga-rich films with no In": 28, "lies over another that a wider search found at its site": 6, "leaves a lasting rearrangement of the film": 3}, "mean": {"r²SCAN": 25.3, "LAK": 26.2, "HSE06": 26.4}, "standard_deviation": {"r²SCAN": 8.1, "LAK": 8.2, "HSE06": 8.3}, "least": {"r²SCAN": 12.7, "LAK": 13.4, "HSE06": 14.0}, "most": {"r²SCAN": 50.5, "LAK": 51.8, "HSE06": 52.5}, "mean_by_the_atom's_neighbours,_or_for_a_hydroxyl's_H_by_its_O's": {"2 O and 1 H (6 values)": {"r²SCAN": 26.1, "LAK": 27.0, "HSE06": 27.3}, "3 O (21 values)": {"r²SCAN": 25.2, "LAK": 26.2, "HSE06": 26.3}}}, "the size of ⁷¹Ga's C_Q at the nearest metal to an H on metal at charge +1, in MHz": {"values": 14, "mean": {"r²SCAN": 17.0, "LAK": 17.0, "HSE06": 17.7}, "standard_deviation": {"r²SCAN": 5.9, "LAK": 5.8, "HSE06": 5.9}, "least": {"r²SCAN": 9.1, "LAK": 9.1, "HSE06": 9.8}, "most": {"r²SCAN": 30.6, "LAK": 30.5, "HSE06": 31.4}}, "the size of ⁷¹Ga's C_Q at the nearest metal to an H on metal at charge −1 (with two electrons trapped on metals), in MHz": {"values": 12, "how_many_of_those_are_of_a_form_that": {"lies over another that a wider search found at its site": 4, "is of a sort that in HSE06 is almost never as stable as charge +1, except in Ga-rich films with no In": 12, "is shallow in r²SCAN, and may ionise in a larger cell": 2, "leaves a lasting rearrangement of the film": 2}, "mean": {"r²SCAN": 18.7, "LAK": 18.7, "HSE06": 19.3}, "standard_deviation": {"r²SCAN": 5.9, "LAK": 6.0, "HSE06": 6.2}, "least": {"r²SCAN": 9.2, "LAK": 9.1, "HSE06": 9.2}, "most": {"r²SCAN": 30.2, "LAK": 30.0, "HSE06": 31.1}}}